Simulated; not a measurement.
{"formula": "Mg2In2Se5", "space_group": "P-3m1", "property": "point defect", "of": {"defect": "interstitial H"}, "method": {"name": "HSE06 supercell at one k-point, with the atoms held where r²SCAN+rVV10 left them after a search in PBEsol, and corrected for its size", "program": "VASP 6.6.1, with our DFT code for the band gap and the permittivities, and pydefect 0.10.1 for the correction", "known_error": "Hydrogen's levels were 0.09 eV from measured ones on average in eight semiconductors."}, "notes": ["Charges from +1 to −1 were calculated, in a supercell of 63 atoms whose images lie 10.6 Å apart. There, at one mean-value k-point, away from Γ, VASP relaxed eleven defect structures with PBEsol, and then, with r²SCAN+rVV10, the best at each charge that the defect held. A relaxation stops, often at its first step in the second functional, once it is predicted to gain under 4 meV more in the first or 8 meV in the second, and that gain is counted. One that runs out of steps may have up to 50 meV left. The size correction (after Kumagai and Oba) uses a static permittivity of 9.0 to 13.5 by axis.", "Only its likeliest places were calculated, so a lower one may have been missed. Only the nearest neighbours are listed, so longer bonds may be left out."], "caution": "Some of these results are doubtful; see the notes after them.", "values": {"host_band_gap_eV": 1.45, "stable_charges": [1, -1], "further_charges_may_be_stable": true, "transition_levels": [{"charges": "+1/-1", "above_valence_band_eV": 1.37, "below_conduction_band_eV": 0.08}]}, "structure": {"cell": {"a": 4.021, "c": 16.431}, "sites": [["Mg", "2d", "1/3", "2/3", 0.0957], ["In", "2d", "1/3", "2/3", 0.6714], ["Se", "1a", 0, 0, 0], ["Se", "2d", "1/3", "2/3", 0.404], ["Se", "2d", "1/3", "2/3", 0.8233]], "relaxed_in": "r²SCAN+rVV10", "starting_structure": "a calculated one, made by putting other elements into a structure from the Materials Project or the Crystallography Open Database and relaxing it with the learned potential PET-OMat"}, "ground_state": {"method": "r²SCAN+rVV10", "program": "our DFT code", "energy_above_hull_meV_per_atom": 11, "magnetic_order": "none"}, "notes_on_the_results": {"notes": ["VASP then ran HSE06 on two of the defect's structures and on the perfect cell, with the atoms held. Those are the states that were stable in r²SCAN or might become so, and the hybrid hasn't tested any other charge. The valence-band top is the perfect cell's highest level, moved by r²SCAN's step from its k-point to the true top, and the gap of 1.4 eV is HSE06's by our DFT code.", "As the Fermi level rises through the gap, the defect's charge goes from +1 to −1. (+1/−1) lies 1.37 eV above the valence-band top and 0.08 eV below the conduction-band bottom. It takes more than one electron at once, but there the charge 0 lies 0.07 eV higher by a hydrogen-like estimate, so near that a negative U isn't shown.", "Counting from the valence-band top, the study from r²SCAN+rVV10's energies, in the same gap, has (+1/−1) at 1.26 eV.", "At a charge of +1, it has 1 Se at 1.53 Å. At a charge of −1, it has 3 In at 2.03 to 2.13 Å.", "The level (+1/−1) lies so near the conduction-band bottom that the charge −1 may not be stable.", "The remaining notes are on the crystal's structure and ground state.", "At its size, the gap in r²SCAN+rVV10 is typically 20 to 40% too narrow, by our tests, and can be under half the real one."]}, "run_times": {"this_property": ["Our DFT code, r²SCAN single point, 2 runs (9 atoms): 5 s (72 k-points) and 7 s (225 k-points) on 4 vCPUs.", "Our DFT code, r²SCAN single point with band energies, 2 runs (9 atoms, 72 k-points): 6 s (bands at 4 k-points) and 10 s (bands at 59 k-points) on 4 vCPUs.", "Our DFT code, HSE06 single point (9 atoms, 98 k-points): 62 s on 16 vCPUs (Intel Xeon).", "Our DFT code, r²SCAN single point with band energies (9 atoms, 98 k-points, bands at 4 k-points): 7 s on 4 vCPUs (Intel Xeon 6975P-C).", "Our DFT code, r²SCAN DFPT Γ-point phonons, permittivity and Born charges with their ground state (9 atoms, 144 k-points, 288-point k-mesh for the density and further k-points of its own for the field's response): 3.3 min on 4 vCPUs (AMD EPYC 9R45).", "pydefect, finite-size charge corrections, 20 runs: 2 to 4 s each on 4 vCPUs, summing to 49 s.", "Its runs, timed or not, include those on the perfect crystal, and the semilocal search for the defect's structures."]}}